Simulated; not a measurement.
{"formula": "YAgBi2S5", "space_group": "Cmc2_1", "property": "orbital make-up of the electronic states", "method": {"name": "r²SCAN+rVV10, with Löwdin's projections of the states", "program": "our DFT code", "known_error": "In our tests on 61 crystals, our DFT code and VASP agreed within 0.05 eV on a centre and 1 point on a share nine times in ten, but another choice of orbitals often changes a share by 10 to 60% of itself, and typically moves a centre by 0.1 eV, or by 0.3 for an early metal's d and 0.7 for a metal's p."}, "notes": ["Our DFT code projects the states on free atoms' orbitals, made orthogonal by Löwdin's method, and our own script averages over energy, so counts and shares are approximate.", "A shell's centre is the mean energy of the middle 80% of its filled states, over all its element's atoms, and its marks are the means around their 10% and 90% points. Its count includes its share of the bonds, so a formally empty shell has one too.", "Energies are from the valence-band top, and states are counted down to −12 eV, or −17 for Y 4d, Bi 6s, Bi 6p and S 3p. A shell may have gaps between its marks, so its centre is a mean and needn't be a level. Weight in a distant band can pull a mark far out, and the centre too.", "The shares of the highest filled and the lowest empty state are means over any states that are degenerate with them. Those within 0.3 eV can differ, since a flatter band nearby can outweigh that state.", "The rest of the states lies in shells that aren't named, such as most elements' outer s, or in no orbital, as between the atoms. Most metals' empty p shells aren't projected on, so their neighbours' counts and shares take in part of that weight.", "The d shell of Y is wide enough to take in part of the neighbours' states, so its weight in the filled states can be too high.", "These states are calculated without spin–orbit coupling, which would split Bi 6p, and could mix or swap the make-up of the band edges.", "The remaining notes are on the crystal's structure and ground state.", "The ground state's two gaps alone don't show whether spin–orbit coupling has inverted the bands.", "r²SCAN+rVV10 puts Cu's and Ag's filled d levels too high, so such a compound's gap is typically 0.6 to 1.1 eV too narrow, and can close.", "With spin–orbit coupling a gap in r²SCAN+rVV10 is usually too narrow, unless the bands are inverted, so it needn't be nearer the real one than the gap without."], "caution": "The crystal's structure or ground state is in some doubt; see the notes after the results.", "values": {"filled_shells": {"Ag 4d": {"electrons_per_atom": 9.8, "centre_eV": -3.54, "lower_mark_eV": -4.8, "upper_mark_eV": -1.4}, "Y 4d": {"electrons_per_atom": 1.8, "centre_eV": null, "lower_mark_eV": null, "upper_mark_eV": -1.4}, "Bi 6s": {"electrons_per_atom": 1.9, "centre_eV": -10.77, "lower_mark_eV": -14.2, "upper_mark_eV": -4.8}, "Bi 6p": {"electrons_per_atom": 2.2, "centre_eV": null, "lower_mark_eV": null, "upper_mark_eV": -2.0}, "S 3p": {"electrons_per_atom": 4.7, "centre_eV": -2.83, "lower_mark_eV": -5.0, "upper_mark_eV": -1.1}}, "shares_within_0.3_eV_of_the_valence_band_top_percent": {"S 3p": 64, "Ag 4d": 27, "Y 4d": 3, "Bi 6p": 3, "the rest": 3}, "shares_within_0.3_eV_of_the_conduction_band_bottom_percent": {"Bi 6p": 62, "S 3p": 15, "Y 4d": 3, "Ag 4d": 1, "Bi 6s": 1, "the rest": 17}, "shares_of_the_highest_filled_state_percent": {"S 3p": 67, "Ag 4d": 27, "Y 4d": 3, "Bi 6p": 1, "the rest": 2}, "shares_of_the_lowest_empty_state_percent": {"Bi 6p": 65, "S 3p": 11, "Y 4d": 3, "Ag 4d": 1, "Bi 6s": 1, "the rest": 19}}, "structure": {"cell": {"a": 4.001, "b": 17.246, "c": 12.739}, "sites": [["Ag", "4a", 0, 0.0488, 0], ["Y", "4a", 0, 0.2949, 0.4636], ["Bi", "4a", 0, 0.3635, 0.7813], ["Bi", "4a", 0, 0.3932, 0.1983], ["S", "4a", 0, -0.0064, 0.1751], ["S", "4a", 0, 0.1368, 0.4231], ["S", "4a", 0, 0.1953, 0.1046], ["S", "4a", 0, 0.2141, 0.8092], ["S", "4a", 0, 0.4433, 0.3885]], "relaxed_in": "r²SCAN+rVV10", "starting_structure": "a calculated one from the Alexandria database"}, "ground_state": {"method": "r²SCAN+rVV10", "program": "our DFT code", "energy_above_hull_meV_per_atom": 62, "magnetic_order": "none"}, "notes_on_the_results": {"notes": ["Part of Y 4d lies far down, among the s bands, which pull its lower mark down to −12.5 eV, and can pull its centre too, which comes out at −4.06 eV, so neither is given as a value.", "Part of Bi 6p lies far down, among the s bands, which pull its lower mark down to −12.0 eV, and can pull its centre too, which comes out at −4.65 eV, so neither is given as a value.", "The remaining notes are on the crystal's structure and ground state.", "The crystal's relaxation moved far from the starting structure."]}, "run_times": {"this_property": ["Our DFT code, r²SCAN+rVV10 single point with density of states (18 atoms, 192 k-points, 980-point k-mesh for the density of states): 1.8 min on 16 vCPUs (AMD EPYC)."]}}